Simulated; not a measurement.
{"film": "amorphous In–Zn oxide (In:Zn = 2:1)", "defect": "one added H", "method": "Plane-wave PAW DFT in VASP 6.6.1, with the potentials In_d, Ga_d_GW, Zn, O and H, at 450 eV, in a periodic amorphous cell of about 72 metal atoms, made self-consistent at the one k-point (¼, ¼, ¼). Each run begins with a rough one in PBEsol, which in a charged cell gives a BRMIX warning, as it starts from neutral atoms. Every run is a single point at a structure that r²SCAN relaxed in our DFT code, in a cell that a learned potential had quenched. A defect's structure is a minimum from a search about one site. It needn't be the lowest there, nor its charge the stable one. The cell has one defect for about 100 O, and a uniform background cancels any charge. Its O are matched to the perfect film's by the least movement, which also names any vacant site, and a distance from the defect is from the nearest of that site and its H. r²SCAN and LAK are meta-GGAs, and HSE06 is a screened hybrid. A quadrupole coupling, as NMR sees it, is C_Q = eQV_zz/h, where V_zz is the largest principal value in size of the electric field gradient at the nucleus, with the atoms at rest and no spin. η is that tensor's asymmetry, from 0 to 1, and near 1 the sign of C_Q means little. Q is 2.85783 for ²H, −25.58 for ¹⁷O, 772 for ¹¹⁵In, 107 for ⁷¹Ga and 122 for ⁶⁷Zn, in mb (Pyykkö, Mol. Phys. 116, 1328, 2018), the last good to 8%. The cores are frozen, so their polarisation is left out. The atoms described are any H, any hydroxyl's O, the nearest metal to any H on metal and, where electrons are trapped, the nearby metal or pair of metals whose spheres gain most s electrons in r²SCAN. Beside an H, those must also match the metals that hold the electrons in our DFT code. If that leaves no O or no metal, the most changed one is added, which is that within 4 Å whose 1s level the defect moves most, up or down. In, Ga and Zn count as bonded to O within 2.65, 2.35 and 2.5 Å, and to H within 2.45, 2.2 and 2.25, and H to O within 1.3.", "film's_making": "The film is modelled by 8 cubic, periodic and stoichiometric cells of 168 atoms, with no surface and no hydrogen of their own. A learned potential cooled each from a melt, at 30 K/ps from 1,900 to 700 K, at no pressure. Most compositions were cooled more slowly, but those like this one then tend to crystallise. r²SCAN relaxed the cells to zero pressure, though a cube keeps a shear stress of about 1 GPa, and aged them: it put a vacancy (neutral, and +2) or a proton at each O, or a hydride beside each metal atom, relaxed, undid that and relaxed again, and kept any form that was over 0.04 eV lower with no O–O or metal–metal bond. A wider search can still find lower ones. A sputtered or ALD film isn't made so, and its structure may differ.", "known_errors": "Against PySCF's r²SCAN with all electrons in 11 small molecules, the gradients at In, Ga and Zn were on average 10 to 12% too small with the usual potentials, and 2 to 4% with semicore ones, which free the next s and p shells. With either they were about 4% too small at O, and 3% too large at H. In four cells of amorphous InGaZnO₄, semicore potentials raised In's by 10%, Ga's by 9% and Zn's by 4%. No value here is corrected for that. In five defects' cells with the usual potentials, a cutoff of 600 eV or four k-points moved an element's in r²SCAN by under 1% on average. No larger cell was tried, and no second code has repeated a film.", "lab_check": "Against seven measured couplings of Zn, Ga and O in crystalline oxides and hydroxides, r²SCAN's median miss was 20%, which misses our bar of 15%, LAK's 20% and HSE06's 18%. r²SCAN's were 20 to 26% too small at three Ga, 43% at the one Zn, and up to 17% too large at three O. With semicore potentials, which we tried afterwards, its median miss was 18%. We found none at In or H, or in a film.", "series": "Quadrupole couplings: added H atoms in amorphous In–Zn oxide (In:Zn = 2:1)", "cell": {"name": "cell 7, site 147", "atoms_with_no_defect": "In48 Zn24 O96", "side_Å": 13.01, "film's_density_g/cm³": 6.48}, "charge": "−1", "hydrogen_is": "H on metal", "atoms_within_4_Å_of_the_defect_or_described_below,_by_their_numbers_in_this_cell,_xyz_in_Å": "H 168: 0.00 0.00 0.00; In 6: 1.21 -1.06 -1.02; In 12: -1.43 0.14 1.43; O 74: 0.32 0.60 2.62; O 157: 2.71 0.40 -0.11; O 108: -1.65 -1.99 1.07; O 130: -2.79 0.22 -0.32; O 122: -0.70 -1.91 -1.97; O 98: 1.31 0.43 -2.56; Zn 69: -2.32 -1.55 -0.85; O 79: -1.65 2.30 0.91; In 11: 2.26 0.88 1.85; In 8: 1.92 2.10 -1.15; O 87: 1.68 -2.57 0.31; Zn 51: 0.01 -2.88 1.31; In 14: -1.91 2.30 -1.18; O 147: 1.57 2.67 0.94; O 163: 0.14 3.10 -1.72; O 123: -1.51 1.31 -2.94; In 28: -0.41 -0.34 -3.68; In 9: -0.17 3.40 1.88; O 155: 2.82 -1.04 2.62", "about_this_form": ["This form came from a search for H on metal, which usually isn't the lowest at this charge: in r²SCAN a hydroxyl beside a metal–metal bond is often lower."], "nuclei": [{"nucleus": "²H of atom 168", "is": "an H on metal", "neighbours_(and_how_many_O_each_metal_has)": "In at 1.91 Å (5 O), In at 2.02 Å (5 O); nearest O at 2.71 and 2.74 Å", "C_Q_MHz": {"r²SCAN": 0.054, "LAK": 0.056, "HSE06": 0.055}, "η": {"r²SCAN": 0.1, "LAK": 0.1, "HSE06": 0.1}}, {"nucleus": "¹⁷O of atom 108", "is": "the most changed O within 4 Å", "neighbours_(and_how_many_O_each_metal_has)": "Zn at 1.90 Å (4 O), Zn at 2.08 Å (4 O), In at 2.17 Å (5 O), In at 2.47 Å (5 O)", "from_the_defect_Å": 2.8, "in_the_perfect_film": "Zn at 1.95 Å (4 O), In at 2.08 Å (5 O), Zn at 2.17 Å (4 O), In at 2.18 Å (6 O)", "moved_from_there_Å": 1.66, "in_the_perfect_film_in_r²SCAN": {"C_Q_MHz": 3.03, "η": 0.27}, "C_Q_MHz": {"r²SCAN": 2.63, "LAK": 2.53, "HSE06": 2.75}, "η": {"r²SCAN": 0.47, "LAK": 0.43, "HSE06": 0.53}}, {"nucleus": "¹¹⁵In of atom 6", "is": "the nearest metal to an H on metal", "neighbours": "O at 2.08, 2.14, 2.20, 2.28 and 2.30 Å; H at 1.91 Å; nearest metal Zn at 2.99 Å", "from_the_defect_Å": 1.91, "in_the_perfect_film": "O at 2.08, 2.11, 2.18, 2.22, 2.25 and 2.37 Å; nearest metal Zn at 2.99 Å", "moved_from_there_Å": 0.06, "in_the_perfect_film_in_r²SCAN": {"C_Q_MHz": -258, "η": 0.76}, "C_Q_MHz": {"r²SCAN": 221, "LAK": 220, "HSE06": 230}, "η": {"r²SCAN": 0.61, "LAK": 0.6, "HSE06": 0.62}}], "other_atoms_within_4_Å": {"columns": "the atom (and its neighbours), its distance from the defect in Å, C_Q in MHz in the perfect film in r²SCAN, the same here in r²SCAN, LAK and HSE06, and η here in r²SCAN", "rows": ["In 12 (5 O and 1 H, was 5 O) 2.02 -74 103 103 109 0.76", "O 74 (In3) 2.71 3.43 3.64 3.33 3.88 0.57", "O 157 (In4) 2.74 1.84 1.70 1.67 1.73 0.75", "O 130 (In3Zn) 2.81 -2.03 -2.02 -1.88 -2.17 0.61", "O 122 (In3Zn) 2.84 -3.64 -3.24 -3.06 -3.47 0.75", "O 98 (In3Zn) 2.91 2.12 -2.27 -2.16 -2.40 0.61", "Zn 69 (4 O) 2.91 27.6 20.5 21.0 21.0 0.96", "O 79 (In4) 2.98 2.31 1.77 -1.66 1.88 0.94", "In 11 (5 O) 3.05 209 200 197 211 0.19", "In 8 (6 O) 3.07 -169 -192 -190 -201 0.18", "O 87 (In3Zn) 3.09 1.75 -2.04 -1.92 -2.16 0.17", "Zn 51 (4 O) 3.16 21.2 27.9 28.2 28.1 0.26", "In 14 (6 O) 3.21 -269 -284 -282 -299 0.60", "O 147 (In3Zn) 3.24 2.92 2.55 2.33 2.75 0.55", "O 163 (In4) 3.55 -0.74 0.63 -0.58 0.72 0.95", "O 123 (In3Zn) 3.55 -1.93 -1.83 -1.65 -2.01 0.47", "In 28 (6 O) 3.72 155 199 198 209 0.90", "In 9 (5 O) 3.89 205 240 237 253 0.49", "O 155 (In3Zn) 3.98 -2.36 -2.47 -2.28 -2.66 0.82"]}, "run_times": ["r²SCAN ground state, with core levels and field gradients, in VASP, 2 runs (168 to 169 atoms): 639 to 647 s each on 16 vCPUs (AMD EPYC, Intel Xeon).", "LAK ground state, with core levels and field gradients, in VASP (169 atoms): 741 s on 16 vCPUs (Intel Xeon).", "HSE06 ground state, with core levels and field gradients, in VASP (169 atoms): 3,033 s on 16 vCPUs (AMD EPYC)."]}